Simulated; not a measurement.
{"formula": "NaBr", "space_group": "Fm-3m", "property": "effective masses", "method": {"name": "r²SCAN+rVV10 without spin–orbit coupling or phonons, as the bare bands' conductivity masses, averaged over each edge's carriers at 300 K", "program": "The DFT code and BoltzTraP2 26.3.1", "known_error": "In our tests against HSE06 with spin–orbit coupling, r²SCAN's mean masses were 8% off for the electrons of 12 semiconductors and 13% off for the holes of nine, which were mostly too light."}, "notes": ["The distance to the next band is the least at one k-point, among the states within 0.1 eV of the edge.", "Spin–orbit coupling splits a degenerate valence top, and in our tests on nine cubic crystals made the holes' density-of-states mass 1.8 times lighter.", "The remaining notes are on the crystal's structure and ground state.", "The gap of a halide in r²SCAN+rVV10 is typically 25 to 35% too narrow, by our tests."], "structure": {"cell": {"a": 5.897}, "sites": [["Na", "4a", 0, 0, 0], ["Br", "4b", 0.5, 0.5, 0.5]], "relaxed_in": "r²SCAN+rVV10", "starting_structure": "a measured one from the Crystallography Open Database"}, "values": {"electron_mass_mₑ": 0.33, "electron_density_of_states_mass_mₑ": 0.33, "effective_density_of_conduction_states_at_300_K_per_cm3": 4.7e+18, "conduction_bottom_at": "Γ", "distance_to_the_next_conduction_band_eV": "over 5", "hole_mass_mₑ": 2.3, "hole_density_of_states_mass_mₑ": 5.9, "effective_density_of_valence_states_at_300_K_per_cm3": 3.6e+20, "valence_top_at": "Γ", "distance_to_the_next_valence_band_eV": 0.0}, "ground_state": {"method": "r²SCAN+rVV10", "program": "dft", "energy_above_hull_meV_per_atom": 0, "magnetic_order": "none"}, "notes_on_the_results": {"notes": ["Electrons, whose edge lies at Γ: 0.33 mₑ in all directions. Their density-of-states mass, with all bands and valleys, is 0.33 mₑ. At the edge's own wavevector, the next band lies 5.51 eV higher. Among the states within 0.1 eV of the edge, that vertical distance falls to about 5.26 eV.", "Three bands meet at the valence top."]}, "run_times": {"this_property": ["r²SCAN+rVV10 single point with band energies, 7 runs (2 atoms, 6×6×6 k-mesh): from 3 s (bands at 1 k-point) to 5 s (bands at 320 k-points) on 4 vCPUs (AMD EPYC), summing to 28 s.", "BoltzTraP2, band interpolation and Boltzmann transport (2 atoms, 4 bands, 358 irreducible k-points): 25 s on 4 vCPUs (Intel Xeon).", "Together these used 3.5 vCPU-minutes."]}}